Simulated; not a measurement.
{"formula": "Sc2RuGe", "space_group": "P4/mmm", "property": "orbital make-up of the electronic states", "method": {"name": "r²SCAN, with Löwdin's projections of the states", "program": "our DFT code", "known_error": "In our tests on 61 crystals, our DFT code and VASP agreed within 0.05 eV on a centre and 1 point on a share nine times in ten, but another choice of orbitals often changes a share by 10 to 60% of itself, and typically moves a centre by 0.1 eV, or by 0.3 for an early metal's d and 0.7 for a metal's p."}, "notes": ["Our DFT code projects the states on free atoms' orbitals, made orthogonal by Löwdin's method, and our own script averages over energy, so counts and shares are approximate.", "A shell's centre is the mean energy of the middle 80% of its filled states, over all its element's atoms, and its marks are the means around their 10% and 90% points. Its count includes its share of the bonds, so a formally empty shell has one too.", "Energies are from the Fermi level, and states are counted down to −12 eV, or −17 for Sc 3d, Ge 4s and Ge 4p. A shell may have gaps between its marks, so its centre is a mean and needn't be a level. Weight in a distant band can pull a mark far out, and the centre too.", "Densities of states are of both spins, and are converged to about 5%, except beside narrow peaks and in dips. Those at the Fermi level are averaged over about 0.1 eV, so beside a steep edge they take in its tail.", "The rest of the states lies in shells that aren't named, such as most elements' outer s, or in no orbital, as between the atoms. Most metals' empty p shells aren't projected on, so their neighbours' counts and shares take in part of that weight.", "The d shell of Sc is wide enough to take in part of the neighbours' states, so its weight in the filled states and at the Fermi level can be too high."], "values": {"filled_shells": {"Sc 3d": {"electrons_per_atom": 1.9, "centre_eV": -2.3, "lower_mark_eV": -5.3, "upper_mark_eV": -0.6}, "Ru 4d": {"electrons_per_atom": 7.5, "centre_eV": -2.19, "lower_mark_eV": -3.5, "upper_mark_eV": -1.1}, "Ge 4s": {"electrons_per_atom": 1.4, "centre_eV": -9.2, "lower_mark_eV": -10.0, "upper_mark_eV": -5.8}, "Ge 4p": {"electrons_per_atom": 3.1, "centre_eV": -3.19, "lower_mark_eV": -4.8, "upper_mark_eV": -1.1}}, "states_at_the_fermi_level_per_eV_per_atom": 0.42, "mean_states_per_eV_per_atom_in_ranges_from_the_fermi_level": {"−1.5 to 0 eV": 0.52, "−0.3 to 0 eV": 0.44, "0 to 0.3 eV": 0.43, "0 to 1.5 eV": 0.76}, "shares_at_the_fermi_level_percent": {"Sc 3d": 39, "Ru 4d": 33, "Ge 4p": 13, "Ge 4s": 4, "the rest": 11}, "states_at_the_fermi_level_per_eV_per_atom_of_its_element": {"Sc 3d": 0.33, "Ru 4d": 0.56, "Ge 4s": 0.059, "Ge 4p": 0.21}}, "structure": {"cell": {"a": 4.497, "c": 3.41}, "sites": [["Sc", "2e", 0, 0.5, 0.5], ["Ru", "1a", 0, 0, 0], ["Ge", "1c", 0.5, 0.5, 0]], "relaxed_in": "r²SCAN", "starting_structure": "a calculated one from the Alexandria database"}, "ground_state": {"method": "r²SCAN", "program": "our DFT code", "energy_above_hull_meV_per_atom": 110, "magnetic_order": "none"}, "notes_on_the_results": {"notes": ["Within 1.5 eV of the Fermi level the density of states, per eV and atom and averaged over about 0.1 eV, is highest (1.33) at the upper end of that range. Within 1.5 eV of the Fermi level it is lowest (0.38) at −0.55 eV."]}, "run_times": {"this_property": ["Our DFT code, r²SCAN single point with density of states (4 atoms, 640 k-points, 4,275-point k-mesh for the density of states): 38 s on 4 vCPUs (Intel Xeon)."]}}